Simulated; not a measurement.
{"formula": "Ba2CaYTe4", "space_group": "P2/m", "property": "plasma frequency and Fermi velocity", "method": {"name": "r²SCAN+rVV10", "program": "The DFT code and BoltzTraP2 26.3.1", "known_error": "In our tests on 28 metals, its plasma frequencies missed the measured ones by 13% in the median and were mostly too high, most of all in the magnets Fe and FeSn, at 1.7 and 2.6 times the measured."}, "notes": ["BoltzTraP2 interpolated the bands from 1456 irreducible k-points. The sums over the Fermi surface are at 300 K, without spin–orbit coupling. The plasma frequency is Drude's, unscreened. All electrons are taken to have one mean free path λ, which isn't calculated. Correlations that make electrons heavier are left out."], "structure": {"cell": {"a": 8.011, "b": 4.613, "c": 8.191, "beta": 108.94}, "sites": [["Ba", "1a", 0, 0, 0], ["Ba", "1e", 0.5, 0.5, 0], ["Ca", "1f", 0, 0.5, 0.5], ["Y", "1g", 0.5, 0, 0.5], ["Te", "2m", 0.2446, 0, 0.7194], ["Te", "2n", 0.2647, 0.5, 0.282]], "relaxed_in": "r²SCAN+rVV10", "starting_structure": "a calculated one from the Alexandria database"}, "values": {"plasma_frequency_eV": 2.95, "rms_fermi_velocity_1e5_m_per_s": 6.45, "resistivity_times_mean_free_path_1e-16_ohm_m2": 36.7, "lowest_plasma_frequency_eV": 2.8, "highest_plasma_frequency_eV": 3.08, "resistivity_times_mean_free_path_along_best_axis_1e-16_ohm_m2": 34.3, "resistivity_times_mean_free_path_along_worst_axis_1e-16_ohm_m2": 40.9}, "ground_state": {"method": "r²SCAN+rVV10", "program": "dft", "energy_above_hull_meV_per_atom": 27, "magnetic_order": "none"}, "notes_on_the_results": {"notes": ["The plasma frequency is 3.08 eV along b, 2.96 at 13° from [101] and 2.80 at 14° from [10−1], with a root mean square of 2.95. On their own k-mesh, these sums have 0.29 states per eV and atom at the Fermi level.", "The resistivity times λ is 34.3 × 10⁻¹⁶ Ω m² along b, 35.7 at 6° from [101] and 40.9 at 8° from [10−1], with a harmonic mean of 36.7."]}, "run_times": {"this_property": ["r²SCAN+rVV10 single point with band energies, 7 runs (8 atoms, 144 k-points): from 11 s (bands at 78 k-points) to 41 s (bands at 1,456 k-points) on 16 vCPUs (AMD EPYC), summing to 2.7 min.", "BoltzTraP2, band interpolation and Boltzmann transport, 4 runs (8 atoms): from 3 s (2 bands, 78 irreducible k-points) to 14 s (3 bands, 1,456 irreducible k-points) on 4 vCPUs (Intel Xeon), summing to 27 s.", "Together these used 45 vCPU-minutes."]}}